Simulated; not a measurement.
{"material": "amorphous Zr₅₀Nb₃₅Ti₁₅ oxide", "nominal_atomic_percent": {"Nb": 11.02, "O": 68.5, "Ti": 4.72, "Zr": 15.75}, "how_its_cells_were_made": "The learned potential PET-MAD-S 1.6 cooled 6 melts of about 100 atoms (starting temperature 3600 to 4100 K) at 79 to 90 K/ps, with its pressure corrected to DFT's, to 45% of their starting temperature, and then to 300 K in a few ps. VASP, in r²SCAN+rVV10 without spin, then relaxed each glass's atoms and volume at 0 K. Springs kept the hot anions from pairing. So fast a quench leaves more disorder than a real glass has, and the composition may really crystallise or unmix.", "cell": "Number 6 of 6. One cell's values scatter about the glass's.", "atoms_in_the_cell": {"Nb": 12, "O": 70, "Ti": 4, "Zr": 16}, "structure": {"method": "A learned potential's quench, last relaxed in r²SCAN+rVV10 by our DFT code.", "cubic_cell_side_angstrom": 10.831, "positions_angstrom": {"Nb": [[7.98, 3.38, 3.36], [5.55, 10.27, 4.64], [10.36, 7.42, 5.39], [2.88, 5.47, 0.19], [2.2, 0.5, 8.92], [9.77, 5.23, 8.4], [1.17, 3.0, 6.6], [1.17, 10.65, 2.87], [6.15, 4.27, 6.46], [2.09, 2.23, 0.83], [8.62, 5.03, 0.61], [7.23, 0.25, 0.11]], "O": [[1.99, 3.19, 4.78], [7.59, 2.11, 10.39], [2.44, 6.23, 2.8], [4.35, 8.99, 2.18], [8.49, 6.25, 9.9], [10.27, 6.3, 6.89], [8.3, 7.21, 5.62], [7.28, 2.77, 6.04], [10.03, 5.78, 1.44], [1.67, 4.08, 0.8], [10.53, 8.56, 0.93], [8.42, 0.1, 7.08], [0.18, 6.11, 9.4], [5.75, 2.65, 8.21], [8.03, 9.3, 10.5], [5.96, 9.94, 6.63], [6.66, 0.11, 8.97], [7.39, 0.03, 4.82], [0.54, 6.07, 4.29], [6.02, 3.11, 3.29], [6.81, 9.94, 1.78], [2.11, 0.57, 4.16], [6.52, 8.52, 4.52], [1.68, 8.75, 3.03], [6.34, 5.42, 5.04], [5.3, 5.48, 7.86], [8.7, 4.87, 4.12], [5.94, 7.45, 9.81], [9.53, 9.26, 5.67], [9.63, 7.73, 3.41], [3.5, 1.47, 10.37], [2.04, 7.66, 8.15], [2.28, 10.8, 1.32], [3.76, 4.35, 3.59], [8.84, 0.46, 1.21], [4.36, 7.96, 7.4], [5.17, 9.72, 10.67], [1.41, 10.61, 7.38], [10.14, 8.78, 8.61], [7.47, 8.48, 7.89], [10.62, 3.71, 7.73], [3.84, 9.27, 5.0], [9.52, 3.91, 10.13], [1.9, 4.94, 6.5], [1.11, 8.34, 5.71], [4.53, 3.6, 5.91], [7.22, 5.09, 2.1], [0.95, 1.73, 10.04], [4.87, 0.55, 3.29], [4.45, 6.37, 0.8], [3.32, 2.1, 2.23], [4.95, 1.08, 5.65], [3.36, 6.51, 5.29], [10.15, 10.41, 3.37], [5.73, 1.36, 0.81], [0.48, 1.65, 1.74], [7.66, 7.56, 1.81], [3.81, 10.41, 8.24], [7.82, 5.08, 7.75], [9.4, 0.51, 9.57], [8.97, 1.98, 3.95], [0.01, 1.68, 5.98], [8.83, 3.26, 1.61], [1.7, 9.85, 9.9], [6.6, 4.64, 10.37], [5.39, 6.77, 3.0], [4.29, 3.91, 0.6], [2.36, 2.22, 7.7], [1.76, 6.98, 0.48], [3.01, 5.22, 9.25]], "Ti": [[7.69, 8.94, 6.09], [6.76, 5.93, 9.09], [2.26, 5.13, 4.56], [8.75, 9.85, 8.76]], "Zr": [[9.8, 1.95, 0.08], [3.57, 7.75, 3.59], [6.55, 1.14, 7.06], [7.47, 6.66, 3.8], [5.61, 2.8, 10.18], [8.9, 9.25, 1.88], [2.66, 9.16, 6.79], [5.84, 8.07, 1.03], [3.96, 2.34, 4.24], [0.72, 8.08, 9.78], [4.28, 0.07, 1.35], [3.33, 6.16, 7.44], [0.56, 7.07, 2.31], [5.51, 9.14, 8.61], [9.44, 0.48, 5.21], [5.17, 4.81, 2.27]]}}, "density": {"method": "The volume that VASP's r²SCAN+rVV10 gave after the learned potential's quench.", "known_error": "It was 4% from the measured density (root mean square) in 45 oxide glasses and dense films.", "g_per_cm3": 5.08}, "thermal_conductivity": {"method": "Calculated by the harmonic theory of Allen and Feldman, in r²SCAN+rVV10 without spin, by our plane-wave PAW DFT code. That relaxed the cell's atoms again at its volume, to 0.003 eV/Å, and found its force constants by perturbation theory, at 500 eV and Γ. They were interpolated to 4×4×4 wavevectors, with the long-ranged forces of the Born charges. A mode's diffusivity sums its couplings to the others by the heat flux, and we gave that sum's delta function a Gaussian's standard deviation of 1.1 meV, which is four spacings of the lower half of the modes. The modes have Bose–Einstein statistics, and the structure is frozen at every temperature. Anharmonicity, the long free paths of sound waves, any electrons' heat and a film's interfaces are left out.", "known_error": "It usually reads low, and it failed its check on films. For about 55 bulk oxide glasses at room temperature, it gave a median 0.8 of the measured value, and 0.65 to 1.1 for eight in ten. About a quarter of those were measured as diffusivities, which we multiplied by our own heat capacities. For 19 oxide and nitride films the median was 0.8 too, but that range was 0.5 to 1.6, and it predicted the changes between one laboratory's films no better than assuming none. In–Zn and In–Ga–Zn oxides read 0.45 to 0.75, and no oxide of Hf or Zr could be checked. Other temperatures are nearly unchecked, and the cold values can be much lower still, as Si₃N₄'s was at 100 K.", "at_300_k_w_per_m_k": 0.961, "along_x_y_and_z_at_300_k_w_per_m_k": [0.914, 0.993, 0.975], "by_temperature_w_per_m_k": {"100 K": 0.459, "150 K": 0.654, "200 K": 0.792, "250 K": 0.891, "300 K": 0.961, "400 K": 1.05, "500 K": 1.1, "600 K": 1.13}}, "dielectric_response": {"method": "Perturbation theory in r²SCAN+rVV10 by our DFT code, on a shifted 2×2×2 mesh, with the ions' part from the harmonic modes at Γ. One soft mode can dominate that part in a cell.", "known_error": "These weren't themselves checked against measurements. In 356 oxide cells both constants were a median 2% above those of a method in VASP, whose static constant erred by about 25% against measured oxides. That one was 1.6 to 1.8 times too high for five of nine films with much La or Zr, and only 0.4 to 0.6 of the four highest measured constants, those of Nb₂O₅, SrTa₂O₆, LaLuO₃ and a bismuth borate.", "electronic_dielectric_constant": 4.94, "static_dielectric_constant": 24.4, "mean_born_charges_e": {"Nb": 5.98, "O": -2.55, "Ti": 4.66, "Zr": 5.51}}, "run_times": ["r²SCAN+rVV10 relaxation, perturbation theory with a field and Allen–Feldman sums in our DFT code (102 atoms): 535 s on 16 vCPUs (AMD EPYC)."]}